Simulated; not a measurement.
{"formula": "VAlGe", "space_group": "P3_212", "property": "magnetic ground state among collinear orders", "method": {"name": "r²SCAN", "program": "dft", "known_error": "On metals of V to Ni other than oxides and halides in our tests, it told rightly whether a magnet has a net moment or is an antiferromagnet in 82 of 96, made strong magnets' net moments 14% too large on average, and gave moments to 13 of 22 that have no magnetic order. Its competing phases and elements may have used any of our builds. Put on one zero, their energies agreed within 0.13 meV per atom in nine of ten, but about one magnetic run in fifty ended in another state."}, "notes": ["The moments are spins alone, and a site's is that within a sphere whose radius is about 0.4 of its atom's shortest bond.", "Plain r²SCAN's moments in the antiferromagnetic metals that we tested were about right where the measured ones are large, but 1 to 2 μB too high where those are about 2 μB or less. Plain r²SCAN also gives moments, small or large, to many metals that have no magnetic order."], "caution": "Some of these results are doubtful; see the notes after them.", "values": {"magnetic_order": "antiferromagnetic", "kind_of_order_is_decided_in_this_method": true, "net_moment_μB_per_formula_unit": 0.0, "site_moments_μB": {"V": [1.04, -1.04], "Ge": [0.04, -0.04, 0.02, -0.02]}, "list_of_orders": [{"order": "the ground state's order (spins opposed in all of the V–V pairs at 3.08 Å and 1/3 at 3.41 Å)", "energy_meV_per_magnetic_atom": -16.1}, {"order": "spins opposed in all of the V–V pairs at 3.08 Å and all at 3.41 Å (0.7 μB on V)", "energy_meV_per_magnetic_atom": -1.5}, {"order": "parallel spins (0.2 μB on V)", "energy_meV_per_magnetic_atom": 0}, {"order": "no moments", "energy_meV_per_magnetic_atom": 1.1}]}, "structure": {"cell": {"a": 4.778, "c": 6.628}, "sites": [["V", "3a", 0.1553, 0.8447, "2/3"], ["Al", "3a", 0.4939, 0.5061, "2/3"], ["Ge", "3a", 0.8301, 0.1699, "2/3"]], "relaxed_in": "r²SCAN", "starting_structure": "a calculated one, made by putting other elements into a structure from the Materials Project or the Crystallography Open Database and relaxing it with the learned potential PET-OMat"}, "ground_state": {"method": "r²SCAN", "program": "dft", "energy_above_hull_meV_per_atom": 68}, "notes_on_the_results": {"notes": ["By their coarse meshes of k-points, the list's energies can be several meV off.", "Another structure of this formula, one built by analogy with a form of MnAlGe, in space group P4/nmm, lies 46 meV per atom below the crystal.", "Spins are opposed in all of the V–V pairs at 3.14 Å and in 1/3 at 3.38 Å.", "This is the lowest state found from eight collinear starts. The list's distances and energies, per V, are from rougher runs with fewer k-points, on the structure relaxed from parallel spins. With the two compared states relaxed and with the full k-points, this state lies 22 meV per V below parallel spins.", "In its magnetic order, a distortion shifts atoms by up to 0.01 Å, which is averaged out in the structure that is given."]}}